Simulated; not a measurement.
{"title": "Ga(C₂H₅)₃(g) + NH₂* → NH(Ga(C₂H₅)₂)* + C₂H₆(g), at a surface Al atom on AlN(10-10)", "sort": "exchange with a surface group", "process": "epitaxy on AlN from the vapour, or its doping, pretreatment or contamination", "equation": "Ga(C₂H₅)₃(g) + NH₂* → NH(Ga(C₂H₅)₂)* + C₂H₆(g)", "surface": "AlN(10-10): the unreconstructed m-plane. It is clean but for the reacting site. The site is two bonded surface atoms (Al and N), of which the first bears NH₂ and the second H. The step takes place at the first of those two atoms. In the equation, * marks a group on the surface.", "molecules": ["triethylgallium"], "series": [{"series": "exchange with a surface group, as the reaction changes (crystal: AlN; face: (10-10); cover of the other sites: none; other atom's group: H; at a surface Al atom)", "what_changes": "the reaction", "here": "Ga(C₂H₅)₃(g) + NH₂* → NH(Ga(C₂H₅)₂)* + C₂H₆(g)"}, {"series": "exchange with a surface group, as the crystal changes (reaction: Ga(C₂H₅)₃(g) + NH₂* → NH(Ga(C₂H₅)₂)* + C₂H₆(g); face: (10-10); cover of the other sites: none; other atom's group: H)", "what_changes": "the crystal", "here": "AlN, at a surface Al atom"}], "method": {"slab": "The slab has 6 atomic layers, and was built at the bulk's r²SCAN+rVV10 lattice constants. Its lowest two layers are held, as is the underside's ending of H. The top's reconstruction and cover were chosen, and weren't tested against others. For this record DFT relaxed all but the 48 held atoms of the slab's 116 (Al₄₈N₄₉H₁₉), in a periodic cell of 12.42 by 9.95 Å at 90° (1.23 nm²) that is 27.5 Å high.", "dft": "Plane-wave PAW DFT in our DFT code, with a cutoff of 510 eV (around which the plane waves fade out), a 2×2 mesh of k-points shifted from Γ by 0.5 and 0.5 of a step, Gaussian smearing of 0.02 eV and a dipole correction. Each gas is one molecule in a box, at the same cutoff. Structures were converged on r²SCAN+rVV10's own forces, to 0.03 eV/Å unless a doubt says otherwise, by our optimiser, in which a learned potential only chooses the next point. Each energy is then a single point with a search for lower electronic states, magnetic ones included. The values in HSE06-D3(BJ), rev-vdW-DF2, RPBE and ωB97M-V are such single points on r²SCAN+rVV10's structures, and not those methods' own minima or saddles. RPBE has no dispersion term, so can put a state that dispersion binds, as it does a large adsorbed molecule, far too high.", "search": "Paths were searched with the potential PET-MAD (PET-MAD-S 1.6, learned from r²SCAN without spin), with D3(BJ) added. From 2 choices of reacting atoms it relaxed 112 poses with the bonds half made, tried to climb from 16 of them to saddles, and drove the bonds from 10 other starts, and found 22 paths, repeats included. 6 of the lowest paths were then tried in DFT. The record gives one that runs downhill from the gas if there is one, and otherwise the lowest, preferring those without side reactions. Each saddle has a negative curvature in DFT, and was followed down on both sides. A lower path, or another reaction altogether, may exist. Any barrier between the gas and the path's start wasn't searched for in DFT.", "zero_point_terms": "They are harmonic, from the vibrations of 18 atoms at and around the reacting bonds, with all the others held. Each is for r²SCAN+rVV10's own states, and needn't suit a method whose value is between others. None is given for a value whose free molecule isn't wholly among those atoms.", "warnings": "The optimiser's points go through the program's interface for dynamics, which can warn of a trajectory's energy whenever the search jumps to an unrelated structure. A real change of electronic state at a given structure shows against its single point, and is then listed as a doubt."}, "known_errors": ["This sort of step hasn't been checked against measurements. Where 17 of our saddles' energies from the gas were set against experiments, mostly for small molecules on silicon and metals, r²SCAN+rVV10 was off by 0.38 eV on average (70% of their mean size), and too low in 16. On the same structures the error was 0.30 eV (55%) in rev-vdW-DF2, 0.28 eV (51%) in RPBE.", "In 94 random steps of this kind, a second search with two to four times the tries found a path more than 0.1 eV lower, or one with no barrier, in 6, where barriers averaged 1.0 eV. Six slower ones hadn't ended, and neither search can find a mechanism that wasn't among its routes.", "On our structures, mostly of non-metals, VASP's single points repeated 133 of r²SCAN+rVV10's barriers to 0.008 eV on average (1% of their mean size), and 159 reaction energies to 0.012 eV (1%). A finer k-mesh moved such values by under 0.01 eV on average (under 1%), and by 0.17 eV at most.", "Energies are electronic ones, extrapolated to no smearing, with no zero-point, thermal or entropy terms and no spin–orbit coupling. They hold for this slab and coverage, and the slab's size wasn't varied for this case."], "doubts": ["Some of these results are doubtful; see the notes after them."], "reacting_bonds": {"site_and_mechanism": "the two bonds swap partners", "bonds_to_form": ["Ga117–N114", "C118–H116"], "bonds_to_break": ["Ga117–C118", "N114–H116"]}, "outcome": "One saddle was found on the path.", "values": [{"quantity": "barrier", "definition": "The energy of the saddle less that of the path's start.", "eV": {"r²SCAN+rVV10": 1.82, "HSE06-D3(BJ)": 1.87, "rev-vdW-DF2": 1.75, "RPBE": 1.7, "ωB97M-V": 2.01}, "agreement": "The slab's 4 methods with dispersion span 0.26 eV, or 14% of r²SCAN+rVV10's value.", "zero_point_term_to_add_eV": {"r²SCAN+rVV10": -0.14}}, {"quantity": "saddle's energy from the gas", "definition": "The energy of the saddle less that of the reactants apart. It's negative where the saddle lies below the gas's level.", "eV": {"r²SCAN+rVV10": -0.13, "HSE06-D3(BJ)": -0.34, "rev-vdW-DF2": 0.09, "RPBE": 1.37, "ωB97M-V": 0.03}, "agreement": "The slab's 4 methods with dispersion disagree on the sign, and span 0.43 eV, or 331% of r²SCAN+rVV10's value. RPBE, without dispersion, has the opposite sign to r²SCAN+rVV10."}, {"quantity": "reverse barrier", "definition": "The energy of the saddle less that of the path's end.", "eV": {"r²SCAN+rVV10": 1.61, "HSE06-D3(BJ)": 1.69, "rev-vdW-DF2": 1.54, "RPBE": 1.37, "ωB97M-V": 1.82}, "agreement": "The slab's 4 methods with dispersion span 0.28 eV, or 17% of r²SCAN+rVV10's value.", "zero_point_term_to_add_eV": {"r²SCAN+rVV10": -0.09}}, {"quantity": "adsorption energy", "definition": "The energy of the path's start less that of the reactants apart. It's negative where the gas binds. The value includes a change of the surface's own, in which Al1–N114 parted. Only places near the reacting sites were searched.", "eV": {"r²SCAN+rVV10": -1.96, "HSE06-D3(BJ)": -2.21, "rev-vdW-DF2": -1.66, "RPBE": -0.33, "ωB97M-V": -1.99}, "agreement": "The slab's 4 methods with dispersion agree on the sign, and span 0.55 eV, or 28% of r²SCAN+rVV10's value. RPBE, without dispersion, has the same sign as r²SCAN+rVV10."}, {"quantity": "reaction energy", "definition": "The energy of the products apart less that of the reactants apart. It's negative where the step releases energy. The surface after was relaxed from this path's end, and may not be in its lowest form.", "eV": {"r²SCAN+rVV10": -1.48, "HSE06-D3(BJ)": -1.72, "rev-vdW-DF2": -1.2, "RPBE": -0.18, "ωB97M-V": -1.5}, "agreement": "The slab's 4 methods with dispersion agree on the sign, and span 0.52 eV, or 35% of r²SCAN+rVV10's value. RPBE, without dispersion, has the same sign as r²SCAN+rVV10."}, {"quantity": "reaction energy to the lowest product found", "definition": "The same equation's energy, to the lowest product of a separate search over sites and conformers, which a learned potential proposed and DFT relaxed. No path to that product was calculated. This case's series take this value. In it N114 is bonded to H115, Al2, Ga117 and Al3; Ga117 is bonded to C125, N114, C132 and N7.", "eV": {"r²SCAN+rVV10": -2.06, "HSE06-D3(BJ)": -2.25, "rev-vdW-DF2": -1.79, "RPBE": -0.77, "ωB97M-V": -2.08}, "agreement": "The slab's 4 methods with dispersion agree on the sign, and span 0.46 eV, or 22% of r²SCAN+rVV10's value. RPBE, without dispersion, has the same sign as r²SCAN+rVV10."}, {"quantity": "reaction energy before anything leaves", "definition": "The energy of the path's end less that of the reactants apart.", "eV": {"r²SCAN+rVV10": -1.74, "HSE06-D3(BJ)": -2.03, "rev-vdW-DF2": -1.45, "RPBE": 0.0, "ωB97M-V": -1.79}, "agreement": "The slab's 4 methods with dispersion agree on the sign, and span 0.58 eV, or 33% of r²SCAN+rVV10's value."}, {"quantity": "desorption energy of what leaves", "definition": "The energy of the products apart less that of the path's end. It includes the surface's relaxation afterwards, and no barrier to it was searched for.", "eV": {"r²SCAN+rVV10": 0.26, "HSE06-D3(BJ)": 0.31, "rev-vdW-DF2": 0.25, "RPBE": -0.18, "ωB97M-V": 0.29}, "agreement": "The slab's 4 methods with dispersion agree on the sign, and span 0.06 eV, or 23% of r²SCAN+rVV10's value. RPBE, without dispersion, has the opposite sign to r²SCAN+rVV10.", "zero_point_term_to_add_eV": {"r²SCAN+rVV10": -0.03}}], "rate_constants": {"about": "log₁₀ of rates in s⁻¹ over one saddle at one site, by harmonic transition-state theory. Each takes its method's energies, and r²SCAN+rVV10's quantum vibrations of the atoms that the zero-point terms cover, with those under 50 cm⁻¹ raised to that. The spread is that of the methods with dispersion. It isn't the whole error, since tunnelling, other paths, anharmonic motion and the other atoms' entropy are left out. None is given where a barrier is too low for the theory, or from a molecule that the method binds by under 3kT. They haven't been checked against measurements, and aren't rates of growth or etching.", "tables": [{"of": "From the path's start over the saddle. The molecule can desorb instead, so this doesn't rank gases by how readily they react.", "rates": [{"celsius": 1100, "log10_per_second": {"r²SCAN+rVV10": 7.0, "HSE06-D3(BJ)": 6.8, "rev-vdW-DF2": 7.2, "RPBE": null, "ωB97M-V": 6.3}, "spread_in_decades": 0.9}, {"celsius": 1350, "log10_per_second": {"r²SCAN+rVV10": 7.9, "HSE06-D3(BJ)": 7.8, "rev-vdW-DF2": 8.2, "RPBE": null, "ωB97M-V": 7.4}, "spread_in_decades": 0.8}, {"celsius": 1600, "log10_per_second": {"r²SCAN+rVV10": 8.7, "HSE06-D3(BJ)": 8.5, "rev-vdW-DF2": 8.9, "RPBE": null, "ωB97M-V": 8.2}, "spread_in_decades": 0.7}]}]}, "states": {"about": "All of these are r²SCAN+rVV10's, unless a key names another method. An atom's number is its place in the cell, and a bonded neighbour is any atom within about 1.3 times the sum of the covalent radii, which at a saddle can be a mere contact. Energies count from the surface before the step, with any arriving gas far away. An imaginary wavenumber is from DFT's curvature along a direction that the optimiser's model gave, so its size is a lower limit. Stiff vibrations are the harmonic ones above 1300 cm⁻¹, of the atoms around the reacting bonds alone. A slab's gap and edges are those of the whole thin slab at its k-points, surface states and underside included, so they aren't the material's own. Those points omit Γ, so they can overstate even the slab's gap, and serve only to compare states. Where a molecule has no bound empty level, its LUMO is a state of its box. The dipole is the whole cell's, and is positive where its positive end is on top.", "in_order": [{"state": "the surface before the step", "is": "a minimum", "lengths_Å": {"N114–H116": 1.02}, "stiff_vibrations_per_cm": [1575, 3438, 3531], "bonded_neighbours_Å": {"N114": "H116 1.02, H115 1.02, Al2 1.99, Al1 2.07", "H116": "N114 1.02"}, "bader_charges_e": {"N114": -1.58, "H116": 0.36}, "gap_eV": {"r²SCAN+rVV10": 3.1, "HSE06-D3(BJ)": 3.82}, "band_edges_from_the_vacuum_eV": {"r²SCAN+rVV10": {"highest_filled": -5.1, "lowest_empty": -2.01}, "HSE06-D3(BJ)": {"highest_filled": -5.59, "lowest_empty": -1.77}}, "dipole_e_Å": 1.31}, {"state": "the arriving gas", "is": "a molecule of GaC₆H₁₅", "lengths_Å": {"Ga117–C118": 1.97}, "bonded_neighbours_Å": {"Ga117": "C125 1.97, C118 1.97, C132 1.97", "C118": "H123 1.09, H124 1.10, C119 1.53, Ga117 1.97"}, "bader_charges_e": {"Ga117": 1.27, "C118": -0.36}, "homo_lumo_gap_eV": {"r²SCAN+rVV10": 4.66, "HSE06-D3(BJ)": 5.38}}, {"state": "the path's start", "is": "a minimum", "energy_eV": -1.96, "lengths_Å": {"Ga117–N114": 2.1, "C118–H116": 3.08, "Ga117–C118": 1.99, "N114–H116": 1.02}, "bonded_neighbours_Å": {"N114": "H116 1.02, H115 1.03, Al2 1.91, Ga117 2.10", "H116": "N114 1.02", "Ga117": "C132 1.98, C118 1.99, C125 2.07, N114 2.10", "C118": "H123 1.09, H124 1.10, C119 1.53, Ga117 1.99"}, "bader_charges_e": {"N114": -1.49, "H116": 0.35, "Ga117": 1.37, "C118": -0.34, "sum over the atoms from the gas": -0.18}, "gap_eV": {"r²SCAN+rVV10": 3.05, "HSE06-D3(BJ)": 3.84}, "dipole_e_Å": 0.99, "other_bonds_since_the_reactants": "Al3–C125 and Al3–H131 formed, and Al1–N114 parted"}, {"state": "the saddle", "is": "a saddle", "energy_eV": -0.13, "lengths_Å": {"Ga117–N114": 1.97, "C118–H116": 1.42, "Ga117–C118": 2.28, "N114–H116": 1.36}, "angles_deg": {"C118–Ga117–N114": 80, "H116–N114–Ga117": 63, "Ga117–C118–H116": 53, "N114–H116–C118": 163}, "imaginary_wavenumber_per_cm": 1471, "bonded_neighbours_Å": {"N114": "H115 1.02, Al2 1.85, Ga117 1.97", "H116": "Ga117 1.82", "Ga117": "H116 1.82, C132 1.96, C125 2.00, C118 2.28, N114 1.97", "C118": "H123 1.09, H124 1.10, C119 1.53, Ga117 2.28"}, "bader_charges_e": {"N114": -1.64, "H116": 0.35, "Ga117": 1.43, "C118": -0.36}, "gap_eV": {"r²SCAN+rVV10": 2.91, "HSE06-D3(BJ)": 3.7}, "dipole_e_Å": 1.22, "other_bonds_since_the_reactants": "Al3–C125, Al3–H130 and Al3–H131 formed, and Al1–N114 parted"}, {"state": "the path's end", "is": "a minimum", "energy_eV": -1.74, "lengths_Å": {"Ga117–N114": 1.88, "C118–H116": 1.09, "Ga117–C118": 4.55, "N114–H116": 3.92}, "bonded_neighbours_Å": {"N114": "H115 1.02, Al2 1.82, Ga117 1.88", "H116": "C118 1.09", "Ga117": "N114 1.88, N14 2.17, C132 2.00, C125 2.09", "C118": "H123 1.09, H124 1.09, H116 1.09, C119 1.52"}, "bader_charges_e": {"N114": -1.71, "H116": -0.04, "Ga117": 1.45, "C118": 0.04}, "gap_eV": {"r²SCAN+rVV10": 2.77, "HSE06-D3(BJ)": 3.62}, "dipole_e_Å": 1.06, "other_bonds_since_the_reactants": "Al3–C125 and N14–Ga117 formed, and Al1–N114 parted"}, {"state": "the surface after the step", "is": "a minimum", "lengths_Å": {"Ga117–N114": 1.88}, "stiff_vibrations_per_cm": [1451, 1469, 2857, 2973, 3029, 3074, 3500], "bonded_neighbours_Å": {"N114": "H115 1.02, Al2 1.82, Ga117 1.88", "Ga117": "N114 1.88, N14 2.17, C132 2.00, C125 2.09"}, "bader_charges_e": {"N114": -1.72, "Ga117": 1.45}, "gap_eV": {"r²SCAN+rVV10": 2.77, "HSE06-D3(BJ)": 3.59}, "band_edges_from_the_vacuum_eV": {"r²SCAN+rVV10": {"highest_filled": -4.95, "lowest_empty": -2.18}, "HSE06-D3(BJ)": {"highest_filled": -5.54, "lowest_empty": -1.95}}, "dipole_e_Å": 1.07, "other_bonds_since_the_reactants": "Al3–C125 and N14–Ga117 formed, and Al1–N114 parted"}, {"state": "the leaving gas", "is": "a molecule of C₂H₆", "lengths_Å": {"C118–H116": 1.09}, "bonded_neighbours_Å": {"H116": "C118 1.09", "C118": "H116 1.09, H123 1.09, H124 1.09, C119 1.52"}, "bader_charges_e": {"H116": -0.02, "C118": 0.06}, "homo_lumo_gap_eV": {"r²SCAN+rVV10": 8.37, "HSE06-D3(BJ)": 8.78}}]}, "structures": {"about": "Positions in Å of the reacting groups and the atoms that hold them, with the vacuum along +z. The slab is periodic in its plane, so two bonded atoms may be printed a cell apart. The minima and saddles are r²SCAN+rVV10's.", "the path's start": "Al2 4.67 2.41 13.80; Al3 7.77 2.56 13.71; N14 4.65 -0.60 13.70; N114 4.58 1.79 15.60; H115 4.36 0.80 15.47; H116 3.78 2.19 16.10; Ga117 6.05 1.72 17.09; C118 5.76 3.39 18.13; C119 5.37 4.61 17.30; H120 5.30 5.53 17.89; H121 6.11 4.81 16.50; H122 4.40 4.48 16.82; H123 5.00 3.21 18.90; H124 6.69 3.60 18.68; C125 7.67 1.95 15.81; C126 9.09 1.87 16.36; H127 9.73 2.69 15.99; H128 9.13 1.93 17.45; H129 9.55 0.92 16.07; H130 7.38 1.11 15.16; H131 7.33 2.97 15.59; C132 5.94 -0.07 17.92; C133 6.50 -1.21 17.06; H134 6.44 -2.18 17.56; H135 5.95 -1.29 16.11; H136 7.54 -1.04 16.79; H137 6.47 -0.04 18.88; H138 4.89 -0.27 18.18", "the saddle": "Al2 4.64 2.40 13.84; Al3 7.76 2.57 13.66; N14 4.66 -0.61 13.69; N114 4.50 1.92 15.62; H115 3.74 1.26 15.75; H116 4.75 2.59 16.78; Ga117 5.97 1.24 16.73; C118 5.37 3.06 17.96; C119 5.56 4.51 17.53; H120 5.81 5.17 18.36; H121 6.37 4.61 16.79; H122 4.65 4.90 17.07; H123 4.53 2.96 18.66; H124 6.25 2.74 18.54; C125 7.67 1.84 15.86; C126 9.00 1.78 16.61; H127 9.81 2.30 16.08; H128 8.93 2.25 17.59; H129 9.31 0.74 16.75; H130 7.67 1.09 15.04; H131 7.41 2.88 15.62; C132 5.72 -0.36 17.83; C133 5.82 -1.68 17.06; H134 5.69 -2.55 17.70; H135 5.05 -1.71 16.28; H136 6.78 -1.77 16.55; H137 6.47 -0.35 18.63; H138 4.75 -0.28 18.33", "the path's end": "Al2 4.57 2.45 13.83; Al3 7.70 2.53 13.73; N14 4.72 -0.58 13.78; N114 4.27 1.91 15.54; H115 3.32 1.88 15.89; H116 4.78 4.77 18.18; Ga117 5.26 0.32 15.68; C118 5.67 4.14 18.13; C119 6.79 4.80 17.33; H120 7.71 4.21 17.36; H121 6.53 4.91 16.27; H122 7.03 5.79 17.72; H123 5.98 3.93 19.15; H124 5.36 3.20 17.66; C125 7.10 1.31 15.74; C126 7.91 1.14 17.02; H127 8.80 1.79 17.07; H128 7.31 1.37 17.90; H129 8.26 0.11 17.11; H130 7.68 0.87 14.91; H131 6.77 2.36 15.65; C132 5.00 -1.24 16.90; C133 4.54 -2.51 16.21; H134 4.36 -3.36 16.87; H135 3.60 -2.35 15.67; H136 5.34 -2.90 15.53; H137 5.94 -1.43 17.44; H138 4.26 -0.97 17.66"}, "notes_on_the_results": {"doubts": ["As relaxed, the surface differs from the surface as it was built and described: it has gained 1 Al–N bond.", "The search met a form of the surface 0.23 eV below the one that it began from, and energies count from the lower. A state that doesn't share that form may be too high by about as much.", "In the saddle the molecule comes within 2.3 Å of its periodic image, so the values are those of a crowded layer."]}, "run_times": ["relaxations with the learned potential PET-MAD and D3(BJ) (116 atoms): 75 s on 8 vCPUs (Intel Xeon).", "search for the step's paths with the learned potential PET-MAD and D3(BJ) (138 atoms): 3,821 s on 16 vCPUs (AMD EPYC).", "r²SCAN+rVV10 relaxation in our DFT code, with the learned potential PET-MAD choosing the steps, 9 runs (116 to 138 atoms): 46 to 298 s each on 16 vCPUs (AMD EPYC, Intel Xeon).", "r²SCAN+rVV10 single point in our DFT code, with a search for lower electronic states, 12 runs (116 to 138 atoms): 84 to 335 s each on 16 vCPUs (AMD EPYC, AMD EPYC 9755, Intel Xeon).", "r²SCAN+rVV10 relaxation of a molecule in our DFT code, with the learned potential PET-MAD choosing the steps, 2 runs (8 to 22 atoms): 52 to 70 s each on 8 vCPUs (AMD EPYC, Intel Xeon).", "r²SCAN+rVV10 single point of a molecule in our DFT code, with a search for lower electronic states, 2 runs (8 to 22 atoms): 33 to 48 s each on 8 vCPUs (AMD EPYC, Intel Xeon).", "r²SCAN+rVV10 search for saddles and their ends in our DFT code, with the learned potential PET-MAD choosing the steps (138 atoms): 1,652 s on 16 vCPUs (AMD EPYC).", "search for the lowest product with the learned potential PET-MAD and D3(BJ) (138 atoms): 450 s on 16 vCPUs (AMD EPYC).", "rev-vdW-DF2 single point in our DFT code, with a search for lower electronic states, 2 runs (116 to 130 atoms): 66 to 352 s each on 16 vCPUs (AMD EPYC, Intel Xeon).", "RPBE single point in our DFT code, with a search for lower electronic states, 2 runs (116 to 130 atoms): 47 to 54 s each on 16 vCPUs (AMD EPYC).", "HSE06-D3(BJ) single point in our DFT code, with a search for lower electronic states (130 atoms): 22 s on one H100.", "ωB97M-V single point in our DFT code, with a search for lower electronic states (130 atoms): 52 s on one H100.", "rev-vdW-DF2 single point of a molecule in our DFT code, with a search for lower electronic states, 2 runs (8 to 22 atoms): 17 to 21 s each on 8 vCPUs (AMD EPYC, Intel Xeon).", "RPBE single point of a molecule in our DFT code, with a search for lower electronic states, 2 runs (8 to 22 atoms): 11 to 14 s each on 8 vCPUs (AMD EPYC, Intel Xeon).", "HSE06-D3(BJ) single point of a molecule in our DFT code, with a search for lower electronic states (22 atoms): 16 s on one H200.", "ωB97M-V single point of a molecule in our DFT code, with a search for lower electronic states (22 atoms): 17 s on one H200.", "HSE06-D3(BJ) single point of a molecule in our DFT code, with a search for lower electronic states (8 atoms): 19 s on 8 vCPUs (Intel Xeon).", "ωB97M-V single point of a molecule in our DFT code, with a search for lower electronic states (8 atoms): 60 s on 8 vCPUs (Intel Xeon).", "HSE06-D3(BJ) single point in our DFT code, with a search for lower electronic states (116 atoms): 353 s on 16 vCPUs (AMD EPYC).", "ωB97M-V single point in our DFT code, with a search for lower electronic states (116 atoms): 1,319 s on 16 vCPUs (AMD EPYC).", "rev-vdW-DF2 single points on 4 structures in our DFT code, with a search for lower electronic states (138 atoms): 288 s on 16 vCPUs (AMD EPYC).", "RPBE single points on 4 structures in our DFT code, with a search for lower electronic states (138 atoms): 234 s on 16 vCPUs (AMD EPYC).", "HSE06-D3(BJ) single points on 4 structures in our DFT code, with a search for lower electronic states (138 atoms): 69 s on one H100.", "ωB97M-V single points on 4 structures in our DFT code, with a search for lower electronic states (138 atoms): 221 s on one H100.", "r²SCAN+rVV10 force constants by finite differences in our DFT code, 5 runs (116 to 138 atoms): 472 to 2,689 s each on 16 vCPUs (AMD EPYC, Intel Xeon).", "r²SCAN+rVV10 force constants by finite differences in our DFT code, 2 runs (8 to 22 atoms): 181 to 732 s each on 8 vCPUs (AMD EPYC, Intel Xeon)."]}